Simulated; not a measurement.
{"formula": "Ba3Ir2Si4", "space_group": "C2/m", "property": "optical response and colour of a metal", "method": {"name": "r²SCAN", "program": "dft", "known_error": "In our tests on 21 metals, its reflectance near 633 nm missed the measured one by 4 percentage points in the median, but by 19 to 28 in copper, TiN and AuAl₂, and in an earlier test by 38 in VN."}, "notes": ["The spectrum is that of independent particles, without local fields or spin–orbit coupling. The free electrons' damping isn't calculated, but taken as 0.1 eV. The transitions between bands are smeared by 0.1 eV, and their lifetimes, which would smooth peaks and dips, are left out.", "A reflectance is a flat surface's at normal incidence, and the colour is that of its mirror reflection in daylight. They and ε are means over polarisations. The film is free-standing and has that mean ε, and the sunlight is AM1.5G. The sphere is far smaller than the wavelength, and a value for a range is a mean over photon energy.", "The lowest plasmon is taken as the first energy at which ε₁ rises through zero with an ε₂ under 2, or under 5 if that zero is sharp. The strongest peak of energy loss can lie far higher. Over 8 eV ε₁ often grazes zero, so the plasmon can be many eV wide, and another zero could have counted. Its energy hasn't been tested against measurement."], "values": {"unscreened_plasma_energy_of_free_electrons_eV": 2.69, "least_unscreened_plasma_energy_over_polarisations_eV": 1.68, "polarisation_of_plasmon_and_onset": "in the direction in which the crystal conducts best", "lowest_plasmon_eV": 12.3, "interband_onset_eV": null, "reflectance_percent": {"450 nm": 35, "550 nm": 37, "633 nm": 39, "650 nm": 41}, "permittivity_at_633_nm": {"ε1": 0.46, "ε2": 7.8}, "interband_ε2": {"0.5 eV": 58, "0.75 eV": 32, "1 eV": 22, "1.25 eV": 14, "1.5 eV": 12, "2 eV": 7.6, "3 eV": 8.3, "5 eV": 6.6}, "colour_CIELAB": {"L*": 67, "a*": 1, "b*": 3, "C*": 3}, "sunlight_absorbed_by_an_opaque_piece_percent": 54, "daylight_through_a_10_nm_film_percent": 50, "width_of_hyperbolic_range_eV": 0.0, "absorption_of_a_small_sphere_in_water_um2_per_um3": {"400 to 700 nm": 20, "700 to 1350 nm": 8.1}, "mean_interband_ε2_from_800_to_2500_nm": 25}, "structure": {"cell": {"a": 12.052, "b": 4.18, "c": 9.06, "beta": 101}, "sites": [["Ba", "2a", 0, 0, 0], ["Ba", "4i", 0.3916, 0, 0.6142], ["Ir", "4i", 0.301, 0, 0.1931], ["Si", "4i", 0.1267, 0, 0.6976], ["Si", "4i", 0.2802, 0, 0.925]], "relaxed_in": "r²SCAN", "starting_structure": "a calculated one from the Alexandria database"}, "ground_state": {"method": "r²SCAN", "program": "dft", "energy_above_hull_meV_per_atom": 82, "magnetic_order": "none"}, "notes_on_the_results": {"notes": ["The free electrons' plasma energy is 2.69 eV (3.5 along b, 2.6 at 33° from c and 1.7 at 22° from a). The plasmon is given for light polarised in the direction in which the crystal conducts best. That polarisation's ε₁ first rises through zero at 2.79 eV, but with an ε₂ of 6.3 that is too damped to count as a plasmon. The lowest zero that is sharp, or has little loss, is the plasmon at 12.30 eV.", "For light polarised in the direction in which the crystal conducts best, the ε₂ of the transitions between bands is already over 1 at 0.3 eV, the lowest energy that is looked at, so no onset is given. A clear window, in which it stays under 1 just above the plasmon, is looked for only where the plasmon lies under 5 eV.", "At 633 nm, by axis, ε is −5.2 + 9.8i along b, 0.91 + 8.9i at 36° from c and 5.6 + 4.9i at 25° from a. Depending on the polarisation, the reflectance runs from 24 to 56%, a contrast of 31 points by the unrounded values.", "The absorption of a small sphere of it in water has no strong, clear peak between 0.5 and 5 eV, but rises to 48 μm² per μm³ by 5 eV. The sphere's plasmon needs ε₁ near −3.5 and a small ε₂.", "From 0.91 eV to 2.78 eV, ε₁ is negative for one polarisation and positive for another, and that is the widest of several such stretches. But to count as hyperbolic it has to be larger in size than ε₂ in both, and no such range is 0.05 eV wide. Within that stretch it comes nearest at 1.38 eV, where ε is −14 + 17i along b and 6.2 + 7.4i at 36° from c."]}, "run_times": {"this_property": ["r²SCAN single point with independent-particle optics (9 atoms, 375 k-points, 130 bands, k·p interpolation between the k-points): 36 s on 16 vCPUs (AMD EPYC)."]}}